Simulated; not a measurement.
{"formula": "La2WO6", "space_group": "P2/c", "property": "refractive index and optical absorption", "method": {"name": "r²SCAN by independent particles, moved to HSE06's gap, without excitons, local fields, phonons or spin–orbit coupling", "program": "dft", "known_error": "In our tests on 54 crystals with direct gaps over 1.2 eV, it missed the refractive index measured below the gap by 3% on average, while Abbe numbers were about a quarter too high, and absorption near the edge was often only half the measured."}, "notes": ["If p, d or f levels of W form a band edge, spin–orbit coupling mixes them, which can brighten a weak or forbidden transition, though not one that parity forbids, and can shrink the spread between polarisations. r²SCAN misplaces the f levels of La, so the transitions from or to them are unreliable.", "The onsets share the error of HSE06's gap. In our tests on 35 oxides of early transition metals to which it gave over 4 eV, HSE06's gap was always wider than the measured one, mostly an edge of absorption, by 1.0 eV on average.", "Coordinates of k are in the reciprocal axes of the conventional cell.", "The remaining notes are on the crystal's structure and ground state.", "In a wide-gap oxide of Ti, V, Nb, Ta, Mo or W, the gap in r²SCAN is typically 0 to 15% below the measured edge of absorption, by our tests."], "structure": {"cell": {"a": 7.903, "b": 5.603, "c": 11.913, "beta": 102.71}, "sites": [["La", "2e", 0, 0.184, 0.25], ["La", "2f", 0.5, 0.2341, 0.25], ["La", "4g", 0.3037, 0.2946, 0.9248], ["W", "4g", 0.2219, 0.2531, 0.6125], ["O", "4g", -0.0019, 0.1392, 0.8912], ["O", "4g", 0.1441, 0.3511, 0.4614], ["O", "4g", 0.2068, 0.5008, 0.2227], ["O", "4g", 0.2764, 0.0419, 0.7631], ["O", "4g", 0.3613, -0.0094, 0.072], ["O", "4g", 0.4322, 0.468, 0.6035]], "relaxed_in": "r²SCAN", "starting_structure": "a calculated one from the Materials Project"}, "values": {"refractive_index_at_long_wavelengths": 2.11, "electronic_permittivity": 4.44, "refractive_index_at_589_nm": 2.16, "refractive_index_at_589_nm_by_polarisation": {"along b": 2.13, "at 44° from a": 2.13, "at 31° from c": 2.22}, "birefringence_at_long_wavelengths": 0.078, "birefringence_at_589_nm": 0.09, "abbe_number": 30, "onset_of_direct_absorption_at_1_per_μm_eV": 4.81, "onset_above_band_gap_eV": 0.09, "onset_of_direct_absorption_at_10_per_μm_eV": 5.01, "direct_absorption_at_589_nm_per_μm": 0, "efficiency_of_an_ideal_solar_cell_0.5_μm_thick_by_direct_absorption_percent": 0.0}, "ground_state": {"method": "r²SCAN", "program": "dft", "energy_above_hull_meV_per_atom": 19, "magnetic_order": "none"}, "notes_on_the_results": {"notes": ["Every transition is moved up by 1.08 eV, which makes the least direct gap 4.76 eV, as in HSE06. The band gap in HSE06 is 4.72 eV, and without phonons nothing is absorbed between the two.", "The transition across r²SCAN's least direct gap, at a point near k = (0.25, 0, 0.33), is weak: its Kane energy 2|p|²/m is 0.04 eV, as a mean over polarisations. That is summed over the 2 transitions within about 0.03 eV of the lowest. The first transition at that point whose mean Kane energy is 1 eV or more lies 1.03 eV higher.", "Some polarisation reaches 1 per μm at 4.78 eV, and at 4.89 eV all of them do, a spread of 0.11 eV. The first polarisation lies at 35° from a and the last at 37° from a, 72° apart.", "Up to 12 eV, the mean ε₂, smoothed by 0.1 eV, has peaks of 5.1 at 5.9 eV and 5.6 at 10.5 eV.", "The remaining notes are on the crystal's structure and ground state.", "The crystal lies 19 meV per atom above another structure of this formula, one from the Materials Project in space group P2_12_12_1."]}, "run_times": {"this_property": ["HSE06 single point with band energies (36 atoms, 12 k-points, bands at 9 k-points): 35 s on 16 vCPUs (AMD EPYC).", "r²SCAN single point with independent-particle optics (36 atoms, 36 k-points, 18-point k-mesh for the optics, 369 bands, k·p interpolation between the k-points): 79 s on 16 vCPUs (AMD EPYC).", "r²SCAN single point with independent-particle optics (36 atoms, 36 k-points, 1 k-point for the optics, 179 empty bands): 44 s on 16 vCPUs (AMD EPYC).", "Together these used 42 vCPU-minutes."]}}